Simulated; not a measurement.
{"formula": "Y2Fe3Si5", "space_group": "P4/mnc", "property": "magnetic moments under pressure", "method": {"name": "r²SCAN, from cells of slightly less and more volume with the shape and atoms relaxed, at 0 K", "program": "dft", "known_error": "In our tests of r²SCAN on three strongly magnetic metals, the net moment's fall with pressure was within 12% of the measured one in two of them, but three times too small in YFe₂, and in 29 crystals whose d ln m/d ln V was 1 or more, another meta-GGA found no magnetic order in half, and typically differed by a factor of two in the rest."}, "notes": ["The remaining notes are on the crystal's structure and ground state.", "r²SCAN puts the magnetic metals Cr, Fe and Co too low in energy beside many of their compounds, so one that has been made can seem unstable, most of all where that element is among its competing phases.", "r²SCAN can give a metal moments that are too large, or that the real one lacks, and can choose the wrong order."], "structure": {"cell": {"a": 10.304, "c": 5.504}, "sites": [["Y", "8h", 0.0689, 0.2371, 0], ["Fe", "4d", 0, 0.5, 0.25], ["Fe", "8h", 0.3539, 0.6241, 0], ["Si", "4e", 0, 0, 0.2756], ["Si", "8g", 0.1777, 0.6777, 0.25], ["Si", "8h", 0.1785, 0.4802, 0]], "relaxed_in": "r²SCAN", "starting_structure": "a calculated one from the Materials Project"}, "values": {"log_moment_slope_with_log_volume": 6.11, "hydrostatic_bulk_modulus_GPa": 138}, "ground_state": {"method": "r²SCAN", "program": "dft", "energy_above_hull_meV_per_atom": 6, "magnetic_order": "antiferromagnetic"}, "notes_on_the_results": {"notes": ["With 2% less and more volume (steps of 0.02 in ln V), and the shape and atoms relaxed, in the same magnetic order, the pressure changes by +2.90 and −2.62 GPa, which is a bulk modulus of 138 GPa. Each 1% of volume changes a by 0.29% and c by 0.42%.", "The integral of the spin density's size, which is 0.28 μB per atom, changes by −11.87% when squeezed and by +12.55% when stretched, so d ln m/d ln V is 6.11."]}, "run_times": {"this_property": ["r²SCAN relaxation in a fixed cell, 6 runs (80 atoms, 80 k-points, spin-polarised): from 5.2 min (3 steps) to 8.8 min (5 steps) on 16 vCPUs (AMD EPYC), summing to 42 min."]}}